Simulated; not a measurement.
{"formula": "LiF", "space_group": "Fm-3m", "property": "the elastic constants, and the bulk, shear and Young's moduli", "method": {"name": "small strains, starting from the crystal as relaxed in revPBE+D3", "program": "our DFT code", "run_in": "revPBE+D3", "as_run": ["Our DFT code strained the relaxed crystal, in revPBE+D3."], "in_general": "The cell is strained slightly along each independent direction, its atoms are relaxed, and the elastic constants are read from the stresses, in the ground state's own method and magnetic order. The moduli are Hill's means for a dense polycrystal at 0 K. They say how a perfect crystal gives at first, and nothing of when it yields or breaks. Our DFT code, VASP or ABINIT gives the forces and stresses, and our own scripts fit the constants to them. Outside our DFT code they also relax the atoms, and they correct VASP's stress for its cutoff."}, "notes": ["Our DFT code strained the relaxed crystal, in revPBE+D3."], "structure": {"cell": {"a": 4.003}, "sites": [["Li", "4a", 0, 0, 0], ["F", "4b", 0.5, 0.5, 0.5]], "relaxed_in": "revPBE+D3", "starting_structure": "a measured one from the Crystallography Open Database"}, "values": {"bulk_modulus_in_GPa": 72, "shear_modulus_in_GPa": 56, "Young's_modulus_in_GPa": 133}, "notes_on_the_results": {"notes": ["Elastic constants in GPa (atoms relaxed under strains of about 1%): C₁₁ = 133, C₁₂ = 41.3, C₄₄ = 63.6.", "A polycrystal, by Hill's mean: bulk modulus 72.0 GPa, shear modulus 55.9 GPa, Young's modulus 133 GPa, Poisson's ratio 0.19."]}, "run_times": {"this_calculation": ["Our DFT code, revPBE+D3 relaxation in a fixed cell for the elastic constants, 2 runs (2 atoms, 10×10×10 k-mesh, 1 step): 1 to 2 s each on 4 vCPUs (Intel Xeon)."]}}